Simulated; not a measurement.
{"material": "ZrO2 with Pb on 3.12% of the cation sites and compensating vacancies on 1.56% of the O sites, stress-free", "wanted": "its permittivity, stiffness and piezoelectric constants", "series": ["ZrO2 with 1 X on cation sites and 1 anion vacancy, in a cell of 32 formula units, stress-free: the element X changes", "Fluorite oxides with 1 Pb on cation sites and 1 anion vacancy, in a cell of 32 formula units, stress-free: the host changes", "ZrO2 with n Pb on cation sites and n anion vacancies, in a cell of 32 formula units, stress-free: the number n changes"], "method": "Plane-wave PAW DFT in our DFT code, at 0 K, in a neutral periodic cell of 32 formula units, Zr31PbO63, with a smooth cutoff centred at 570 eV (510 in HSE06). Structures were searched with the learned potential PET-MAD, and relaxed on the forces of r²SCAN+rVV10. The cations are in one fixed quasi-random arrangement. Vacancies and guest anions are on the lowest sites that a search of each stress-free phase found. The search for the tetragonal phase leans against forms in which Hf and Zr lose their eighth bond, so such a form can lie lower. The cell's edges are relaxed and its angles held, but for the monoclinic one. Values in r²SCAN, PBEsol, LDA and HSE06 are each relaxed again in that functional, on its own lattice. Gaps are between the last filled and the first empty level on four k-points that include Γ, after a search for lower electronic states. Optical permittivities and Born charges are by perturbation theory, on k-points that our DFT code refines. The ions' harmonic response, the stiffness and the Berry phases are by finite differences on the k-point (¼, ¼, ¼), and in HSE06 on those four points.", "definitions": "Permittivities are relative and at fixed strain, stiffnesses are at fixed field, and piezoelectric constants are the proper ones. All are those of one domain, with no part from moving walls, hopping defects or a change of phase. Axes 1, 2 and 3 are x, y and z, which lie along or near each cell's a, b and c. In the polar phase a is the long axis, and c points along the polarisation as counted from the fluorite structure. The tetragonal phase has a cell like the fluorite's, and its fourfold axis is that of its largest shift, which is usually a. d33f is along c, with the plane across it clamped. A mean is a third of the trace. The effective polar frequency is that at which one vibration with all the Born charges' strength would give the ions' part of the permittivity. The shifts are means along axis 3, for a field or a strain along it, and linearity is tested only there. Coordinations are Hoppe's effective ones.", "known_errors": ["Mean errors of r²SCAN+rVV10 against measurements at room temperature, with marks that were set beforehand: monoclinic and polar fluorites' static permittivity, 17% on 4 values (mark 25%); bulk yttria-stabilised zirconia's static permittivity, 21% on 4 values (mark 20%) and 44% on 1 change with doping, which misses; doped tetragonal and cubic films' static permittivity, 41% on 6 values (mark 25%), which misses; yttria-stabilised zirconia's optical permittivity, 9% on 1 value (mark 10%).", "For HfO2 and its alloys alone, the sizes were off by these amounts: static permittivity −31 to +145% (8 values).", "For ZrO2 and its alloys alone, the sizes were off by these amounts: static permittivity −11 to +27% (6 values); optical permittivity +9% (1 value).", "Laboratories differ by up to about half on these permittivities. Stiffnesses, piezoelectric constants, strained films and uncompensated vacancies weren't checked against measurements.", "Against denser k-meshes, in one or two doped cells, the semilocal permittivities, stiffnesses and e33 moved by 0.2% at most, and the shears' e by under 2%, but the one k-point splits tetragonal HfO2's two equal principal values by up to 6%.", "In 16 polar cells VASP, along our DFT code's patterns of shifts, differed on average by 2.9% in the ions' part of ε33, 3.7% in e33 and 0.6% in C33.", "In 3 doped hafnias, the standard deviation between two or three quasi-random arrangements was 0 to 2% in the monoclinic phase's mean static permittivity, 1 to 5% in the polar one's, 18 to 39% in the tetragonal one's and 7 to 43% in e33.", "In 5 doped zirconias, the standard deviation between two or three quasi-random arrangements was 0 to 1% in the monoclinic phase's mean static permittivity, 1 to 10% in the polar one's, 2 to 7% in the tetragonal one's and 3 to 32% in e33."], "doubts": ["Some of these results are doubtful; see the notes after them."], "phases": {"polar orthorhombic (Pca2₁)": {"mean_static_permittivity": {"r²SCAN+rVV10": 25.5, "r²SCAN": 26.3, "PBEsol": 26.9, "LDA": 25.1, "HSE06": 25.4}, "static_permittivity_11_22_33": {"r²SCAN+rVV10": [22.0, 26.6, 28.0], "r²SCAN": [22.5, 27.7, 28.8], "PBEsol": [23.3, 28.5, 28.8], "LDA": [21.9, 26.5, 27.0], "HSE06": [21.7, 26.6, 27.7]}, "mean_optical_permittivity": {"r²SCAN+rVV10": 5.12, "r²SCAN": 5.09, "PBEsol": 5.59, "LDA": 5.57, "HSE06": 4.73}, "e33_C_per_m2": {"r²SCAN+rVV10": -1.55, "r²SCAN": -1.35, "PBEsol": -1.46, "LDA": -1.72, "HSE06": -1.27}, "e31_C_per_m2": {"r²SCAN+rVV10": -1.68, "r²SCAN": -1.92, "PBEsol": -1.56, "LDA": -1.22, "HSE06": -1.99}, "e32_C_per_m2": {"r²SCAN+rVV10": -2.04, "r²SCAN": -2.0, "PBEsol": -1.91, "LDA": -1.88, "HSE06": -1.89}, "e15_C_per_m2": {"r²SCAN+rVV10": -0.25, "r²SCAN": -0.3, "PBEsol": -0.25, "LDA": -0.17, "HSE06": -0.33}, "e24_C_per_m2": {"r²SCAN+rVV10": 0.7, "r²SCAN": 0.71, "PBEsol": 0.75, "LDA": 0.75, "HSE06": 0.62}, "d33_pm_per_V": {"r²SCAN+rVV10": -2.3, "r²SCAN": -1.5, "PBEsol": -2.2, "LDA": -3.4, "HSE06": -1.2}, "d31_pm_per_V": {"r²SCAN+rVV10": -2.5, "r²SCAN": -3.9, "PBEsol": -2.4, "LDA": -0.6, "HSE06": -4.5}, "d32_pm_per_V": {"r²SCAN+rVV10": -4.0, "r²SCAN": -3.8, "PBEsol": -3.9, "LDA": -3.8, "HSE06": -3.2}, "d15_pm_per_V": {"r²SCAN+rVV10": -3.0, "r²SCAN": -3.9, "PBEsol": -3.2, "LDA": -1.9, "HSE06": -4.3}, "d24_pm_per_V": {"r²SCAN+rVV10": 8.4, "r²SCAN": 8.6, "PBEsol": 9.6, "LDA": 9.0, "HSE06": 7.3}, "d33f_pm_per_V": {"r²SCAN+rVV10": -4.37, "r²SCAN": -3.75, "PBEsol": -4.25, "LDA": -4.89, "HSE06": -3.38}, "C11_C22_C33_GPa": {"r²SCAN+rVV10": [358, 356, 355], "r²SCAN": [336, 357, 359], "PBEsol": [346, 345, 343], "LDA": [382, 360, 352], "HSE06": [333, 372, 374]}, "C23_C13_C12_GPa": {"r²SCAN+rVV10": [116, 103, 134], "r²SCAN": [117, 96, 124], "PBEsol": [115, 104, 133], "LDA": [121, 119, 152], "HSE06": [121, 93, 123]}, "C44_C55_C66_GPa": {"r²SCAN+rVV10": [84, 84, 115], "r²SCAN": [82, 78, 109], "PBEsol": [78, 78, 109], "LDA": [83, 87, 118], "HSE06": [85, 76, 110]}, "Hill_bulk_and_shear_moduli_GPa": {"r²SCAN+rVV10": [197, 103], "r²SCAN": [192, 100], "PBEsol": [193, 97], "LDA": [208, 103], "HSE06": [194, 102]}, "gap_eV": {"r²SCAN+rVV10": 3.41, "r²SCAN": 3.44, "PBEsol": 2.97, "LDA": 2.95, "HSE06": 4.21}, "lattice_constants_A": {"r²SCAN+rVV10": [5.286, 5.056, 5.1], "r²SCAN": [5.302, 5.069, 5.116], "PBEsol": [5.272, 5.047, 5.089], "LDA": [5.228, 5.012, 5.048], "HSE06": [5.285, 5.056, 5.101]}, "what_explains_them_in_r²SCAN+rVV10": {"volume_per_cation_site_A3": 34.08, "density_g_per_cm3": 6.156, "by_element": {"Pb": {"coordination": 5.9, "bond_A": 2.425, "bader_charge_e": 1.36, "mean_born_charge_e": 3.4, "shift_against_O_pm_per_MV_per_cm": 0.96, "shift_against_O_pm_per_percent_of_strain": -2.12}, "Zr": {"coordination": 6.6, "bond_A": 2.143, "bader_charge_e": 2.69, "mean_born_charge_e": 5.38, "shift_against_O_pm_per_MV_per_cm": 0.95, "shift_against_O_pm_per_percent_of_strain": -1.16}, "O": {"coordination": 3.4, "bond_A": 2.145, "bader_charge_e": -1.34, "mean_born_charge_e": -2.7}}, "largest_shear_stress_that_the_held_shape_leaves_GPa": 0.3, "anions'_mean_polar_shift_A": 0.286, "vacancies'_and_guest_anions'_sites": [{"what": "anion vacancy", "bonded_sites": ["Pb", "Zr", "Zr"], "nearest_dopant_A": 2.0}], "effective_polar_frequency_per_cm": 301, "ions'_part_of_the_permittivity_33": {"linear": 23.0, "between fields of ±1 MV/cm": 23.0}, "with_the_ions_clamped": {"e33_C_per_m2": 0.65, "C33_GPa": 409}, "ions'_part_of_e33_C_per_m2": {"linear": -2.21, "between strains of ±0.5%": -2.21}}}, "tetragonal (P4₂/nmc)": {"mean_static_permittivity": {"r²SCAN+rVV10": 52.6, "r²SCAN": 85.2, "PBEsol": 59.8, "LDA": 41.7, "HSE06": 43.6}, "static_permittivity's_principal_values": {"r²SCAN+rVV10": [19.7, 69.0, 69.1], "r²SCAN": [19.8, 115.1, 120.6], "PBEsol": [21.3, 78.7, 79.4], "LDA": [21.5, 50.9, 52.6], "HSE06": [19.7, 44.0, 67.0]}, "mean_optical_permittivity": {"r²SCAN+rVV10": 5.16, "r²SCAN": 5.12, "PBEsol": 5.64, "LDA": 5.66, "HSE06": 4.73}, "Hill_bulk_and_shear_moduli_GPa": {"r²SCAN+rVV10": [183, 66]}, "gap_eV": {"r²SCAN+rVV10": 3.57, "r²SCAN": 3.57, "PBEsol": 3.1, "LDA": 3.11, "HSE06": 4.49}, "lattice_constants_A": {"r²SCAN+rVV10": [5.213, 5.093, 5.093], "r²SCAN": [5.241, 5.106, 5.105], "PBEsol": [5.19, 5.082, 5.082], "LDA": [5.123, 5.043, 5.043], "HSE06": [5.24, 5.103, 5.096]}, "share_of_Hf_and_Zr_with_eight_bonds_of_those_that_vacancies_allow": {"r²SCAN+rVV10": 1.0, "r²SCAN": 1.0, "PBEsol": 1.0, "LDA": 1.0, "HSE06": 0.59}, "what_explains_them_in_r²SCAN+rVV10": {"volume_per_cation_site_A3": 33.8, "density_g_per_cm3": 6.207, "by_element": {"Pb": {"coordination": 5.5, "bond_A": 2.381, "bader_charge_e": 1.35, "mean_born_charge_e": 3.27, "shift_against_O_pm_per_MV_per_cm": 2.54}, "Zr": {"coordination": 6.5, "bond_A": 2.15, "bader_charge_e": 2.69, "mean_born_charge_e": 5.45, "shift_against_O_pm_per_MV_per_cm": 2.62}, "O": {"coordination": 3.3, "bond_A": 2.152, "bader_charge_e": -1.35, "mean_born_charge_e": -2.73}}, "largest_shear_stress_that_the_held_shape_leaves_GPa": 0.7, "anions'_mean_tetragonal_shift_along_a_b_c_A": [0.27, 0.01, 0.01], "vacancies'_and_guest_anions'_sites": [{"what": "anion vacancy", "bonded_sites": ["Pb", "Zr", "Zr", "Zr"], "nearest_dopant_A": 2.1}], "effective_polar_frequency_per_cm": 199, "ions'_part_of_the_permittivity_33": {"linear": 63.7, "between fields of ±1 MV/cm": 63.6}}}, "monoclinic (P2₁/c)": {"mean_static_permittivity": {"r²SCAN+rVV10": 20.4, "r²SCAN": 20.7, "PBEsol": 21.3, "LDA": 20.1, "HSE06": 19.9}, "static_permittivity's_principal_values": {"r²SCAN+rVV10": [16.8, 21.6, 22.8], "r²SCAN": [17.2, 22.0, 23.0], "PBEsol": [17.5, 22.4, 23.8], "LDA": [16.5, 21.1, 22.6], "HSE06": [16.9, 20.9, 21.9]}, "mean_optical_permittivity": {"r²SCAN+rVV10": 4.97, "r²SCAN": 4.92, "PBEsol": 5.39, "LDA": 5.39, "HSE06": 4.57}, "Hill_bulk_and_shear_moduli_GPa": {"r²SCAN+rVV10": [153, 90]}, "gap_eV": {"r²SCAN+rVV10": 3.3, "r²SCAN": 3.29, "PBEsol": 2.85, "LDA": 2.84, "HSE06": 4.03}, "lattice_constants_A": {"r²SCAN+rVV10": [5.282, 5.116, 5.255], "r²SCAN": [5.326, 5.146, 5.25], "PBEsol": [5.293, 5.121, 5.233], "LDA": [5.235, 5.075, 5.203], "HSE06": [5.325, 5.147, 5.221]}, "what_explains_them_in_r²SCAN+rVV10": {"angles_deg": [90.0, 90.0, 98.8], "volume_per_cation_site_A3": 35.08, "density_g_per_cm3": 5.981, "by_element": {"Pb": {"coordination": 5.6, "bond_A": 2.402, "bader_charge_e": 1.37, "mean_born_charge_e": 3.37, "shift_against_O_pm_per_MV_per_cm": 0.96}, "Zr": {"coordination": 6.7, "bond_A": 2.14, "bader_charge_e": 2.68, "mean_born_charge_e": 5.31, "shift_against_O_pm_per_MV_per_cm": 0.59}, "O": {"coordination": 3.4, "bond_A": 2.143, "bader_charge_e": -1.34, "mean_born_charge_e": -2.67}}, "largest_shear_stress_that_the_held_shape_leaves_GPa": 0.3, "vacancies'_and_guest_anions'_sites": [{"what": "anion vacancy", "bonded_sites": ["Pb", "Zr", "Zr"], "nearest_dopant_A": 2.1}], "effective_polar_frequency_per_cm": 341, "ions'_part_of_the_permittivity_33": {"linear": 16.5, "between fields of ±1 MV/cm": 16.5}}}}, "changes": {"from": "ZrO2, stress-free", "the polar phase's mean static permittivity": {"r²SCAN+rVV10": 0.5, "r²SCAN": 0.5, "PBEsol": 0.5, "LDA": 0.6, "HSE06": 0.6, "methods_agree_on_the_sign": "yes"}, "the polar phase's e33, in C/m²": {"r²SCAN+rVV10": 0.11, "r²SCAN": 0.13, "PBEsol": 0.1, "LDA": 0.06, "HSE06": 0.14, "methods_agree_on_the_sign": "yes"}, "the polar phase's d33 with its plane clamped, in pm/V": {"r²SCAN+rVV10": 0.06, "r²SCAN": 0.15, "PBEsol": 0.04, "LDA": -0.13, "HSE06": 0.18, "methods_agree_on_the_sign": "no"}, "the tetragonal phase's mean static permittivity": {"r²SCAN+rVV10": 3.9, "r²SCAN": 28.4, "PBEsol": 8.3, "LDA": 1.5, "HSE06": -8.7, "methods_agree_on_the_sign": "no"}, "the monoclinic phase's mean static permittivity": {"r²SCAN+rVV10": 0.6, "r²SCAN": 0.6, "PBEsol": 0.7, "LDA": 0.6, "HSE06": 0.7, "methods_agree_on_the_sign": "yes"}}, "r²SCAN+rVV10_structure_of_the_polar_phase": {"cell_A": [[10.573, 0.0, 0.0], [0.0, 10.113, 0.0], [0.0, 0.0, 10.201]], "fractional_positions": {"Pb": "0.9995 0.0200 0.0027", "Zr": "0.9815 0.9896 0.5021; 0.0133 0.7604 0.7550; 0.0143 0.7575 0.2490; 0.9838 0.4853 0.9985; 0.9828 0.4956 0.5014; 0.0153 0.2609 0.7427; 0.0094 0.2633 0.2654; 0.7656 0.9896 0.7497; 0.7646 0.9887 0.2498; 0.7391 0.7609 0.0019; 0.7335 0.7586 0.5010; 0.7648 0.4903 0.7504; 0.7641 0.4919 0.2487; 0.7299 0.2569 0.9993; 0.7304 0.2557 0.4987; 0.4843 0.9887 0.0002; 0.4824 0.9886 0.5005; 0.5167 0.7575 0.7511; 0.5151 0.7571 0.2505; 0.4882 0.4933 0.9997; 0.4833 0.4912 0.4980; 0.5160 0.2571 0.7476; 0.5135 0.2566 0.2498; 0.2644 0.9865 0.7527; 0.2640 0.9868 0.2530; 0.2361 0.7547 0.0001; 0.2312 0.7577 0.5014; 0.2651 0.4936 0.7465; 0.2628 0.4896 0.2466; 0.2494 0.2602 0.9888; 0.2352 0.2557 0.4974", "O": "0.8667 0.8570 0.8745; 0.8815 0.8526 0.6255; 0.8655 0.8548 0.3774; 0.8798 0.8476 0.1291; 0.9332 0.5871 0.8212; 0.8148 0.5898 0.5702; 0.9316 0.5877 0.3205; 0.8156 0.5844 0.0676; 0.8659 0.3502 0.8740; 0.8827 0.3570 0.6229; 0.8635 0.3553 0.3759; 0.8872 0.3482 0.1250; 0.9314 0.0909 0.7899; 0.8102 0.0851 0.5593; 0.9335 0.0877 0.3140; 0.7981 0.0918 0.0731; 0.6161 0.8936 0.8765; 0.6317 0.8930 0.6251; 0.6141 0.8919 0.3753; 0.6325 0.8924 0.1256; 0.6842 0.6593 0.8188; 0.5648 0.6585 0.5689; 0.6823 0.6574 0.3202; 0.5678 0.6589 0.0705; 0.6152 0.3942 0.8727; 0.6333 0.3926 0.6238; 0.6136 0.3928 0.3738; 0.6343 0.3921 0.1245; 0.6800 0.1580 0.8183; 0.5630 0.1580 0.5693; 0.6797 0.1585 0.3189; 0.5549 0.1615 0.0672; 0.3689 0.8534 0.8760; 0.3820 0.8549 0.6266; 0.3649 0.8522 0.3763; 0.3875 0.8561 0.1252; 0.4331 0.5907 0.8201; 0.3163 0.5902 0.5694; 0.4308 0.5869 0.3163; 0.3160 0.5845 0.0687; 0.3694 0.3579 0.8696; 0.3841 0.3546 0.6210; 0.3624 0.3547 0.3704; 0.3864 0.3559 0.1208; 0.4276 0.0928 0.8234; 0.3134 0.0881 0.5699; 0.4305 0.0887 0.3206; 0.3003 0.0860 0.0685; 0.1234 0.8865 0.8745; 0.1303 0.8950 0.6261; 0.1138 0.8923 0.3776; 0.1454 0.8731 0.1350; 0.1817 0.6560 0.8200; 0.0652 0.6594 0.5739; 0.1821 0.6536 0.3259; 0.0707 0.6436 0.0764; 0.1190 0.3920 0.8742; 0.1354 0.3931 0.6224; 0.1142 0.3960 0.3749; 0.1325 0.3601 0.1220; 0.1785 0.1562 0.8222; 0.0632 0.1644 0.5582; 0.1785 0.1571 0.3145"}}, "notes_on_the_results": {"doubts": ["In HSE06 the tetragonal cell has distorted with the cell's own period, and only 59% of the Hf and Zr that could have eight bonds keep them. That can halve its permittivity. The other methods are in a less distorted form.", "The methods disagree widely on the tetragonal phase's mean static permittivity: from 41.7 to 85.2."]}, "run_times": ["one phase's search with PET-MAD, and its r²SCAN+rVV10 relaxations in our DFT code, 6 runs (95 atoms): 231 to 1,063 s each on 8 vCPUs (AMD EPYC).", "r²SCAN+rVV10 relaxations and responses to fields and strains, for 3 phases, in our DFT code (95 atoms): 3,864 s on 16 vCPUs (AMD EPYC).", "the phases relaxed again in r²SCAN, in our DFT code, with steps from PET-MAD (95 atoms): 290 s on 8 vCPUs (AMD EPYC).", "r²SCAN relaxations and responses to fields and strains, for 3 phases, in our DFT code (95 atoms): 1,810 s on 16 vCPUs (AMD EPYC).", "the phases relaxed again in PBEsol, in our DFT code, with steps from PET-MAD (95 atoms): 158 s on 8 vCPUs (AMD EPYC).", "PBEsol relaxations and responses to fields and strains, for 3 phases, in our DFT code (95 atoms): 1,324 s on 16 vCPUs (AMD EPYC).", "the phases relaxed again in LDA, in our DFT code, with steps from PET-MAD (95 atoms): 138 s on 8 vCPUs (AMD EPYC).", "LDA relaxations and responses to fields and strains, for 3 phases, in our DFT code (95 atoms): 1,351 s on 16 vCPUs (Intel Xeon).", "HSE06 relaxations and responses to fields and strains, for 3 phases, in our DFT code (95 atoms): 375 s on one H200."]}